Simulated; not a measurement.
{"formula": "ScZnInGa", "space_group": "Pmmm", "property": "electric field gradients and quadrupole couplings", "method": {"name": "r²SCAN", "program": "dft", "known_error": "In our tests on 74 crystals, 83 quadrupole couplings of various elements lay typically 10% from the measured ones, and within 25% four times in five, though small ones can be far off."}, "notes": ["The gradients are for atoms at rest. Vzz is the tensor's principal value of largest size. A coupling is the size of eQVzz/h, for the isotope's tabulated quadrupole moment Q (Stone, IAEA, INDC(NDS)-0833, 2021).", "Spin–orbit coupling is left out, which can move the gradients at and beside In. In our tests it moved some heavy elements' by next to nothing, and Bi's in Bi₂Se₃ by over half."], "caution": "Some of these results are doubtful; see the notes after them.", "structure": {"cell": {"a": 4.123, "b": 4.163, "c": 4.287}, "sites": [["Sc", "1a", 0, 0, 0], ["Zn", "1d", 0.5, 0, 0.5], ["In", "1g", 0, 0.5, 0.5], ["Ga", "1f", 0.5, 0.5, 0]], "relaxed_in": "r²SCAN", "starting_structure": "a calculated one from the Alexandria database"}, "values": {"sites": {"Sc": {"Vzz_1e21_V_per_m2": -0.54, "asymmetry": 0.87, "isotope": "45Sc", "quadrupole_coupling_size_MHz": 2.87, "highest_NQR_line_MHz": 0.565}, "Zn": {"Vzz_1e21_V_per_m2": 2.72, "asymmetry": 0.37, "isotope": "67Zn", "quadrupole_coupling_size_MHz": 8.02, "highest_NQR_line_MHz": 2.34}, "In": {"Vzz_1e21_V_per_m2": 9.97, "asymmetry": 0.29, "isotope": "115In", "quadrupole_coupling_size_MHz": 186, "highest_NQR_line_MHz": 30.8}, "Ga": {"Vzz_1e21_V_per_m2": 7.47, "asymmetry": 0.08, "Vzz_axis": "along c", "isotope": "69Ga", "quadrupole_coupling_size_MHz": 30.9, "highest_NQR_line_MHz": 15.5}}}, "ground_state": {"method": "r²SCAN", "program": "dft", "energy_above_hull_meV_per_atom": 36, "magnetic_order": "none"}, "notes_on_the_results": {"notes": ["By Löwdin's projections, Ga's p orbital along the axis of Vzz holds 0.73 electrons, and the two across it 0.92 each on average. These counts move charge from anions to cations, so they compare only between sites with like neighbours, and to about 0.03 electron. In our tests an imbalance of under 0.2 electron followed the gradient poorly.", "At Sc, Zn and In, a coarser mesh of k-points may change the gradient by up to a quarter, or by 0.04 × 10²¹ V/m² where it is small.", "Where the asymmetry is near 1, Vzz's sign and axis say little."]}, "run_times": {"this_property": ["r²SCAN single point with electric field gradients, 2 runs (4 atoms): 13 s (5,096 k-points) and 29 s (13,600 k-points) on 16 vCPUs (AMD EPYC).", "r²SCAN single point (4 atoms, 2,904 k-points): 33 s on 4 vCPUs (AMD EPYC).", "Together these used 13 vCPU-minutes."]}}